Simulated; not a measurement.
{"formula": "Cs4KZn3F12", "space_group": "Im-3m", "property": "orbital make-up of the electronic states", "method": {"name": "r²SCAN, with Löwdin's projections of the states", "program": "our DFT code", "known_error": "In our tests on 61 crystals, our DFT code and VASP agreed within 0.05 eV on a centre and 1 point on a share nine times in ten, but another choice of orbitals often changes a share by 10 to 60% of itself, and typically moves a centre by 0.1 eV, or by 0.3 for an early metal's d and 0.7 for a metal's p."}, "notes": ["Our DFT code projects the states on free atoms' orbitals, made orthogonal by Löwdin's method, and our own script averages over energy, so counts and shares are approximate.", "A shell's centre is the mean energy of the middle 80% of its filled states, over all its element's atoms, and its marks are the means around their 10% and 90% points. Its count includes its share of the bonds, so a formally empty shell has one too.", "What a shell has below the lowest energy that is counted, as in the 2s bands of N, O and F, is left out, so its count can be short.", "In our tests against measurement (in arXiv:1505.05245 and arXiv:2007.11150), r²SCAN put the d states of Zn and Cd 1.6 to 3.2 eV too high.", "Energies are from the Fermi level, and states are counted down to −12 eV, or −17 for Cs 5p, K 3p and Zn 3d. A shell may have gaps between its marks, so its centre is a mean and needn't be a level. Weight in a distant band can pull a mark far out, and the centre too.", "Densities of states are of both spins, and are converged to about 5%, except beside narrow peaks and in dips. Those at the Fermi level are averaged over about 0.1 eV, so beside a steep edge they take in its tail.", "The empty d shells of Cs and K aren't projected on, though those of Ca, Sr and Ba are. So the other atoms' figures take in part of that weight, and can read up to about a fifth higher than they would beside one of those three.", "The rest of the states lies in shells that aren't named, such as most elements' outer s, or in no orbital, as between the atoms. Most metals' empty p shells aren't projected on, so their neighbours' counts and shares take in part of that weight.", "These states are calculated without spin–orbit coupling, which would split Cs 5p.", "The remaining notes are on the crystal's structure and ground state.", "Without a U, r²SCAN can turn an insulating oxide or halide with moments into a metal.", "r²SCAN can give a metal moments that are too large, or that the real one lacks, and can choose the wrong order."], "caution": "The crystal's structure or ground state is in some doubt; see the notes after the results.", "structure": {"cell": {"a": 8.727}, "sites": [["Cs", "8c", 0.25, 0.25, 0.25], ["K", "2a", 0, 0, 0], ["Zn", "6b", 0, 0.5, 0.5], ["F", "12d", 0.25, 0, 0.5], ["F", "12e", 0.2875, 0, 0]], "relaxed_in": "r²SCAN", "starting_structure": "a calculated one from the Alexandria database"}, "values": {"filled_shells": {"Cs 5p": {"electrons_per_atom": 5.9, "centre_eV": -4.79, "lower_mark_eV": -5.3, "upper_mark_eV": -2.9}, "K 3p": {"electrons_per_atom": 6.0, "centre_eV": -10.37, "lower_mark_eV": -10.4, "upper_mark_eV": -10.1}, "Zn 3d": {"electrons_per_atom": 9.8, "centre_eV": -3.93, "lower_mark_eV": -5.0, "upper_mark_eV": -1.5}, "F 2p": {"electrons_per_atom": 5.8, "centre_eV": -1.78, "lower_mark_eV": -4.3, "upper_mark_eV": -0.8}}, "states_at_the_fermi_level_per_eV_per_atom": 0.28, "mean_states_per_eV_per_atom_in_ranges_from_the_fermi_level": {"−1.5 to 0 eV": 1.38, "−0.3 to 0 eV": 0.29, "0 to 0.3 eV": 0.17, "0 to 1.5 eV": 0.033}, "shares_at_the_fermi_level_percent": {"F 2p": 68, "Zn 3d": 30, "the rest": 2}, "states_at_the_fermi_level_per_eV_per_atom_of_its_element": {"Zn 3d": 0.55, "F 2p": 0.32}}, "ground_state": {"method": "r²SCAN", "program": "our DFT code", "energy_above_hull_meV_per_atom": 12, "magnetic_order": "ferromagnetic", "kind_of_order_is_decided_in_this_method": false}, "notes_on_the_results": {"notes": ["Within 1.5 eV of the Fermi level the density of states, per eV and atom and averaged over about 0.1 eV, is highest (2.79) at −1.20 eV. It stays above half of that from −1.58 to −0.73 eV, which reaches beyond those 1.5 eV. Within 1.5 eV of the Fermi level it is lowest (0.000) at the upper end of that range.", "The remaining notes are on the crystal's structure and ground state.", "The ground state's Fermi level lies about 0.1 eV below a gap of about 5.9 eV, with 1 hole between them for every 20 atoms. A functional without exact exchange, or a high symmetry, can spread out a carrier that the real crystal traps."]}, "run_times": {"this_property": ["Our DFT code, r²SCAN single point with density of states (20 atoms, 6×6×6 k-mesh, 11×11×11 k-mesh for the density of states, spin-polarised): 86 s on 16 vCPUs (Intel Xeon)."]}}